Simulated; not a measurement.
{"formula": "CrW3S8", "space_group": "P-6m2", "property": "lattice thermal conductivity", "of": {"temperature_K": 600}, "method": {"name": "the phonons' Boltzmann equation with three-phonon, four-phonon and isotope scattering but none by electrons or spins, and wave-like tunnelling between branches, on forces from r²SCAN+rVV10", "program": "The DFT code, phono3py 4.13 and FourPhonon 1.3, with our own scripts for the force constants", "known_error": "In our test of r²SCAN+rVV10 near 300 K on 14 crystals of layers or chains, and none of molecules, it was typically a factor of 1.4 from the measured value, and mostly too high. None of those was a metal or a magnet, or held hydrogen."}, "notes": ["Cr and W are ordered here on sites with like surroundings, over which a real sample may mix them at random. The conductivity is the ordered model's. Scattering by disorder is left out, so the disordered alloy's may be several times lower, above all where it mixes unlike masses.", "The conductivity is a mean over directions, for the perfect lattice as it is at 0 K, whether or not that survives to this temperature.", "The force constants were fitted to the forces in 22 randomly displaced supercells, without the long-range forces of Born charges, which need a gap.", "Across weak bonds the value is the least sure: in three layered crystals, other random supercells moved it by 11 to 24%, and the ratio of the best direction to the worst by up to 37%.", "The strongest bonds set the cubic forces' share, which says little of a loosely held atom.", "The carriers' medians are weighted by the heat that each mode carries, and that of the free path needn't be the product of the other two. These medians follow whichever modes still carry the heat, so more scattering can raise them.", "The carriers' speed along a direction is only its part that way, and the figures that name no direction are of the mean.", "Branches are counted from the lowest at each wavevector.", "The phonons' mesh has 675 wavevectors, and a listed mode's share of the heat is that of all its equivalent wavevectors together. The modes nearest Γ also stand for the longer waves that the mesh misses, so their shares, and those of the lowest frequencies, depend on the mesh.", "The grains' walls are taken to scatter every phonon. The values by axis within one grain include tunnelling.", "An element's sites are numbered in the order in which the structure lists them.", "The heat capacity and the diffusivity too are the vibrations' alone.", "The supercells' electrons are smeared by 0.2 eV, which weakens any anomaly that comes from the Fermi surface.", "Wavevectors q are in the reciprocal axes of the conventional cell.", "The values leave out spin–orbit coupling.", "The remaining notes are on the crystal's structure and ground state.", "r²SCAN+rVV10 can give a metal moments that are too large, or that the real one lacks, and can choose the wrong order."], "caution": "Some of these results are doubtful; see the notes after them.", "values": {"conductivity_W_per_m_K": 51, "conductivity_by_axis_W_per_m_K": {"a": 77, "b": 77, "c": 0.59}, "isotopically_pure_conductivity_W_per_m_K": 57, "conductivity_in_100_nm_grains_W_per_m_K": 21, "conductivity_by_axis_within_one_100_nm_grain_W_per_m_K": {"a": 32, "b": 32, "c": 0.31}, "frequency_below_which_heat_is_carried_in_100_nm_grains_cm-1": {"50%": 113, "90%": 159}, "percent_of_heat_by_the_lowest_three_branches_in_100_nm_grains": 29, "lattice_thermal_diffusivity_mm2_per_s": 23, "isochoric_heat_capacity_MJ_per_m3_K": 2.21, "heat_carriers": {"median_free_path_nm": 160, "median_speed_km_per_s": 2.9, "median_lifetime_ps": 31, "percent_of_heat_capacity_that_carries_half_the_heat": 4.8}, "heat_carriers_along_the_best_direction": {"median_speed_km_per_s": 2.7, "median_lifetime_ps": 31, "percent_of_heat_capacity_that_carries_half_the_heat": 3.0}, "heat_carriers_along_the_worst_direction": {"median_speed_km_per_s": 1.3, "median_lifetime_ps": 47, "percent_of_heat_capacity_that_carries_half_the_heat": 0.09}, "frequency_below_which_heat_is_carried_cm-1": {"50%": 112, "90%": 150}, "percent_of_heat_by_frequency_cm-1": {"0 to 60": 18, "60 to 80": 13, "80 to 100": 14, "100 to 120": 20, "120 to 140": 20, "140 to 160": 9, "160 to 180": 3, "over 180": 2}, "percent_of_heat_by_branch": {"1": 9, "2": 8, "3": 9, "4": 4, "5": 10, "6": 9, "7 to 36": 52}, "modes_that_carry_the_most_heat": [{"branch": 9, "at": "q = (1/15, 0, 1/3)", "equivalent_wavevectors": 12, "frequency_cm-1": 47, "speed_km_per_s": 5.4, "lifetime_ps": 40, "percent_of_heat": 1.8}, {"branch": 11, "at": "q = (2/15, 1/15, 1/3)", "equivalent_wavevectors": 24, "frequency_cm-1": 113, "speed_km_per_s": 4.0, "lifetime_ps": 36, "percent_of_heat": 1.5}, {"branch": 9, "at": "q = (2/15, 1/15, 1/3)", "equivalent_wavevectors": 24, "frequency_cm-1": 112, "speed_km_per_s": 4.0, "lifetime_ps": 33, "percent_of_heat": 1.4}, {"branch": 10, "at": "q = (2/15, 1/15, 1/3)", "equivalent_wavevectors": 24, "frequency_cm-1": 112, "speed_km_per_s": 4.0, "lifetime_ps": 33, "percent_of_heat": 1.4}, {"branch": 9, "at": "q = (1/15, 0, 0)", "equivalent_wavevectors": 6, "frequency_cm-1": 47, "speed_km_per_s": 5.6, "lifetime_ps": 46, "percent_of_heat": 1.3}, {"branch": 9, "at": "q = (2/15, 0, 1/3)", "equivalent_wavevectors": 12, "frequency_cm-1": 90, "speed_km_per_s": 4.8, "lifetime_ps": 42, "percent_of_heat": 1.1}, {"branch": 9, "at": "q = (1/15, 1/15, 1/3)", "equivalent_wavevectors": 12, "frequency_cm-1": 78, "speed_km_per_s": 5.0, "lifetime_ps": 28, "percent_of_heat": 1.1}, {"branch": 10, "at": "q = (2/15, 0, 1/3)", "equivalent_wavevectors": 12, "frequency_cm-1": 90, "speed_km_per_s": 4.8, "lifetime_ps": 43, "percent_of_heat": 1.1}], "heat_capacity_weighted_anharmonic_linewidth_percent_of_frequency": 0.49, "cubic_forces_at_classical_thermal_displacements_percent_of_harmonic": 17, "four_phonon_percent_of_heat_carrying_phonons_scattering": 9, "tunnelling_percent_of_conductivity": 0}, "structure": {"cell": {"a": 3.165, "c": 24.793}, "sites": [["Cr", "1a", 0, 0, 0], ["W", "1d", "1/3", "2/3", 0.5], ["W", "2g", 0, 0, 0.2488], ["S", "2g", 0, 0, 0.437], ["S", "2h", "1/3", "2/3", 0.0582], ["S", "2i", "2/3", "1/3", 0.1857], ["S", "2i", "2/3", "1/3", 0.3118]], "relaxed_in": "r²SCAN+rVV10", "starting_structure": "a calculated one, made by putting other elements into a structure from the Materials Project or the Crystallography Open Database and relaxing it with the learned potential PET-OMat"}, "ground_state": {"method": "r²SCAN+rVV10", "program": "dft", "energy_above_hull_meV_per_atom": 48, "magnetic_order": "antiferromagnetic"}, "notes_on_the_results": {"notes": ["The forces are those of the antiferromagnetic state that was calculated, at 0 K. Its spins then have less symmetry than the crystal, so the fit averages the force constants over their domains, and misses the harmonic forces by 2.0%. Heat that the spins carry is left out, and so is their scattering of phonons. That scattering would lower the lattice's part, above all where the spins are disordered.", "In r²SCAN+rVV10 the crystal has no gap, or one of under 0.1 eV. Heat that electrons carry, which is most of a good metal's, is left out, and so is their scattering of phonons. In our test, InAs, InSb and black phosphorus, whose calculated gaps are under 0.1 eV, came within 13% of their measured conductivities. Cu, TiC and θ-TaN came within 15% of the lattice's part in published calculations that have that scattering, but W was 4 times as high. Al was about 2 to 3.5 times as high as published even without it. TiN, HfN, TaC and NbC, which were checked for their high values, were 4 to 9 times as high as published lattice parts.", "The conductivity would be 21% higher without four-phonon scattering, and 38% lower in the relaxation-time approximation. The rise without four-phonon scattering is more than those collisions' share suggests, partly since it rests on modes with little other scattering, which are sampled coarsely.", "Our own correction for the longest sound waves, which phono3py's mesh samples poorly, gives 3% of the conductivity.", "By the fitted force constants, the lowest optical mode at Γ is 15 cm⁻¹, moving the atoms mostly perpendicular to c, with 74% of its kinetic energy on W (74% on W2) and 26% on S (13% on S3 and 13% on S4); and the lowest mode of the waves that double the cell, at A, is 7 cm⁻¹, moving the atoms mostly perpendicular to c, with 74% of its kinetic energy on W (42% on W2 and 32% on W1) and 26% on S (11% on S1). Under 40 cm⁻¹ the fit can be off by tens of cm⁻¹, and can hide a weak instability. A mode can be low because its atoms are heavy, so these shares needn't show which atom is held most loosely.", "In its harmonic spectrum, by frozen waves, a mode at Γ or on the zone's boundary is too soft, beside the calculation's noise, to be sure of its frequency or that it's real.", "The remaining notes are on the crystal's structure and ground state.", "A non-collinear magnetic order, of which none was calculated, is likely to be lower.", "In its magnetic order, a distortion shifts atoms by up to 0.01 Å, which is averaged out in the structure that is given.", "The ground state's bands, in r²SCAN+rVV10, touch or overlap only slightly, and that functional can close a real gap."]}, "run_times": {"this_property": ["Drawing of randomly displaced supercells: 4 s on 4 vCPUs (AMD EPYC).", "r²SCAN+rVV10 single point, 26 runs (spin-polarised): from 1.7 min (144 atoms, 6 k-points) to 7.9 min (144 atoms, 24 k-points) on 16 vCPUs (AMD EPYC), summing to 1.9 h.", "r²SCAN+rVV10 single point, 2 runs (240 atoms, 24 k-points, spin-polarised): 9.8 to 14 min each on 32 vCPUs.", "phono3py and FourPhonon, phonon Boltzmann transport with three-phonon scattering and randomly sampled four-phonon processes, after a fit of force constants to given forces (12 atoms, 675 three-phonon q-points): 3.2 min on 16 vCPUs (Intel Xeon).", "Together these used 44 vCPU-hours."]}}